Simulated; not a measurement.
{"formula": "ZnTiSiO5", "space_group": "Cc", "property": "elastic stiffness", "method": {"name": "r²SCAN, from the stresses under strains of about 1% with the atoms relaxed, at 0 K", "program": "dft", "known_error": "In our tests of r²SCAN on semiconductors and insulators without moments, the bulk modulus was typically 6% from the measured one (167 crystals), and the shear modulus 4%, mostly too high (57)."}, "notes": ["The constants are the independent ones, in Voigt's notation, with x along a and y in the plane of a and b.", "The first three moduli are a polycrystal's, as Hill's means of Reuss's and Voigt's bounds, and they give the sound speeds and the Debye temperature. The hydrostatic bulk modulus is a single crystal's, in the limit of zero pressure. The minimum conductivity is Cahill's estimate of what vibrations alone would carry in the same solid fully disordered, at high temperature, and isn't the crystal's.", "An elastically stable crystal can still have unstable vibrations.", "The remaining notes are on the crystal's structure and ground state.", "In a wide-gap oxide of Ti, V, Nb, Ta, Mo or W, the gap in r²SCAN is typically 0 to 15% below the measured edge of absorption, by our tests."], "structure": {"cell": {"a": 7.099, "b": 8.088, "c": 7.268, "beta": 115.95}, "sites": [["Zn", "4a", 0, 0.2072, 0], ["Ti", "4a", 0.1207, 0.4926, 0.3513], ["Si", "4a", 0.1398, 0.154, 0.6275], ["O", "4a", 0.0749, 0.2723, 0.773], ["O", "4a", 0.1373, 0.4114, 0.1265], ["O", "4a", 0.2091, 0.2741, 0.4873], ["O", "4a", 0.3397, 0.0425, 0.7721], ["O", "4a", 0.4517, 0.4715, 0.9916]], "relaxed_in": "r²SCAN", "starting_structure": "a calculated one from the Alexandria database"}, "values": {"bulk_modulus_GPa": 133, "shear_modulus_GPa": 59.2, "young_modulus_GPa": 155, "poisson_ratio": 0.31, "elastically_stable": true, "elastic_constants_GPa": {"C11": 169, "C12": 123, "C13": 86.1, "C22": 282, "C23": 100, "C33": 177, "C44": 53.2, "C55": 69.6, "C66": 83.0, "C15": 15.7, "C25": -8.2, "C35": -10.1, "C46": -1.7}, "density_g_per_cm3": 3.92, "hydrostatic_bulk_modulus_GPa": 128, "bulk_modulus_bounds_GPa": [128, 139], "shear_modulus_bounds_GPa": [55.9, 62.4], "universal_anisotropy_index": 0.67, "bulk_over_shear_modulus": 2.25, "young_moduli_along_x_y_z_GPa": [96.1, 178, 123], "linear_compressibilities_along_x_y_z_per_TPa": [3.65, 0.72, 3.45], "longitudinal_sound_speed_km_per_s": 7.36, "transverse_sound_speed_km_per_s": 3.89, "mean_sound_speed_km_per_s": 4.34, "debye_temperature_K": 569, "minimum_lattice_thermal_conductivity_W_per_m_K": 1.6}, "ground_state": {"method": "r²SCAN", "program": "dft", "energy_above_hull_meV_per_atom": 52, "magnetic_order": "none"}, "run_times": {"this_property": ["r²SCAN relaxation in a fixed cell for the elastic constants, 9 runs (16 atoms, 96 k-points): from 11 s to 27 s (both of those: 6 steps) on 16 vCPUs (AMD EPYC), summing to 2.9 min."]}}